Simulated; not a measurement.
{"reaction": "[Cu(H₂O)₄]⁺ + NH₂OH ⇌ [Cu(NH₂OH)(H₂O)₃]⁺ + H₂O", "what": "Binding of NH₂OH, to give Cu(I) with 1 × hydroxylamine, at a net charge of +1", "ligand": {"name": "hydroxylamine", "as_a_neutral_molecule": "NH₂OH", "SMILES_without_its_movable_protons,_and_with_its_donors_numbered": "[NH2:1][O-:2]"}, "about": "An equilibrium in water at 25 °C and infinite dilution, of the sort that decides what wet etches, cleans and polishes dissolve and keep in solution. A complex here has one central atom, and is given in its lowest form found, with whatever number of bound waters that has. Ions and ligands are crossed to fill series, so many of these species would really precipitate, polymerise or react further, or form too slowly to be seen, and none of that is considered.", "series": ["Binding of NH₂OH, to give M(I) with 1 × hydroxylamine, at a net charge of +1", "Binding of L, with a charge of 0, to give Cu(I) with 1 × L, at a net charge of +1", "Binding of NH₂OH, to give Cu(I) with n × hydroxylamine, at a net charge of +1"], "method": {"solvent": "There are two models of the water, both inside a continuum. The fuller one gives each solute 12 explicit outer waters, beyond any that are bound to its centre. The other has no outer waters. The continuum has no hydrogen bonds, and hydrates small or highly charged ions too weakly, so without outer waters a reaction that neutralises charge is often too favourable by many powers of ten.", "structures": "The learned potential OrbMol-v2, with a cheap continuum and corrections from DFT, searched the number of bound waters, the donors, the protons' places, the shape and the conformation. The lowest forms were then relaxed in B3LYP-D4 by PySCF, in C-PCM water with SMD's radii, with def2-SVP on H to F, def2-TZVP on heavier atoms (less the main groups' f functions), and diffuse functions on N, chalcogens and halogens. They were ranked by their free energy in ωB97M-V, the main method, less 8 kJ/mol for each bound water, which is our estimate of its gain from outer waters. The lowest was given outer waters, as were any close second and any likely form with one or two more bound waters, which may last only among outer ones. The lowest of those was then taken, by that method and the potential's vibrations, or by DFT's own where those were in doubt. It's used in every method. The model with no outer waters uses the form from which that cluster was begun, which needn't be its own lowest. Except under its clusters, a species is described below as it is with no outer waters.", "outer_waters": "The learned potential searched about 250 arrangements of the outer waters on that form, and B3LYP-D4 relaxed the whole of the likeliest cluster in which the solute keeps its protons and ligands. Its vibrations are from one-sided differences of DFT's forces, less the potential's estimate of their anharmonic error. A solute X has the chemical potential of X(H₂O)₁₂, less that of (H₂O)₁₂ at a twelfth of the liquid's concentration. One minimum so stands for the liquid's many arrangements. Bound waters may come off as it relaxes, which leaves more than 12 outer ones, and those further ones are subtracted at water's own chemical potential. The solute's conformation isn't searched again among the waters, so it may keep an inner hydrogen bond that they would really open. A free ligand, or an ion with only water's ligands, usually has the mean of two or three independent searches. Any CCSD(T) value with outer waters is ωB97M-V's, plus what CCSD(T) changes in the reaction without them, in which each proton is for this counted as H₃O⁺ less H₂O. There is none if a species has another form among the waters.", "free_energies": "All methods share the terms for nuclear motion: a rigid rotor with B3LYP-D4's unscaled harmonic vibrations, from differences of its forces, with Grimme's free-rotor entropy for modes under about 100 cm⁻¹. Small imaginary wavenumbers, which waters' nearly free turns often give, count as real. The terms include the spin's multiplicity and the symmetry number, which for a complex and its clusters is that of its donors on the nearest ideal polyhedron, halved if it's chiral and its ligand isn't. A linear complex has the whole molecule's, if that is larger. Other forms, conformers and orbital degeneracy aren't counted. Solutes are at 1 mol/L, and water is the pure liquid.", "energies": "Final energies are single points by PySCF, in the def2-TZVPD basis with density fitting, in SMD's continuum of water at 25 °C, with SMD18's radii for Br and I and at least 2 Å for each metal. Elements past Kr have def2's scalar-relativistic core potentials, and there is no other relativity, no spin–orbit coupling and no counterpoise correction. The second continuum is C-PCM, with 1.2 times the van der Waals radii (1.32 Å for H, and at least 2.4 Å for metals) and no surface tensions. The values in a vacuum are on the same structures. There most ions with two or more negative charges don't bind their last electrons, which only the basis holds in. CCSD(T) is a composite estimate of its basis limit in a vacuum, with ωB97M-V's solvation energy added: Hartree–Fock in quadruple zeta, MP2's correlation extrapolated from triple and quadruple zeta (both by PySCF), and Psi4's DLPNO-CCSD(T) less its local MP2 in triple zeta, with its normal cut-offs, but for a tight one on pairs and looser ones on triples. The bases are jun-cc-pV(n+d)Z for H, B to F and Al to Cl, cc-pwCVnZ for the d block, and aug-cc-pwCVnZ less its highest diffuse shell for the heavier p block, with core potentials from Cu on. The d block's outer cores and the heavier p block's d shells are correlated, and other cores are frozen. On 14 small reactions of ours, the local approximation was 0.014 eV (0.6% of their mean size) from canonical CCSD(T) on average, and at most 0.04 eV (3%), and bound every complex a little too weakly.", "water": "With outer waters, a water molecule's chemical potential is the step from (H₂O)₁₂ to (H₂O)₁₃, by the means of about 16 searches of each. Without them, it's that of one molecule in the continuum, at 55.34 mol/L.", "properties": "Charges, spins and Wiberg's bond orders are of ωB97M-V's orbitals in SMD, in intrinsic atomic orbitals that are built on the free atoms' Hartree–Fock orbitals. The frontier levels are that calculation's too, where the lowest empty one is often a diffuse state, and the dipole is about the centre of mass.", "tests": "Of 464 species that were searched again with twice the starts, 13 came out over 14 kJ/mol lower with outer waters, which is 2.5 powers of ten in a constant, and 13 as much higher. The largest fall was 25 kJ/mol. Of 925 searches of outer waters on ions that had several, 1 ended over 25 kJ/mol above their middle one, or the lower of two. Such a stray is left out, but wouldn't be noticed in a complex with a ligand, which nearly always has only one. In 189 reactions with no outer waters, ωB97M-V/def2-QZVPPD was 2.9 kJ/mol from the main method on average (4.2% of their free energies' mean size). In 189 reactions with no outer waters, ωB97M-V by Psi4 was 0.9 kJ/mol from the main method on average (1.3% of their free energies' mean size).", "runs": "The runs below include those on rival forms, whose warnings needn't apply to the forms that are used."}, "results": [{"model": "with 12 outer waters", "equation": "[Cu(H₂O)₄]⁺ + NH₂OH ⇌ [Cu(NH₂OH)(H₂O)₃]⁺ + H₂O", "known_error": "Against 553 binding constants that were measured, or follow from measured constants, ωB97M-V's values with 12 outer waters were 2.5 powers of ten off on average (50% of their mean size), with a mean error of +1.8. The other methods' average misses were: PBE0-D3(BJ) 3.3, r²SCAN-D4 2.9, CCSD(T) 2.5 (on 131). Between like-charged cases that differ only in the ion or the ligand, the 2741 changes were off by 67% of their measured mean size, and 92% of the 1754 of a power of ten or more had the right sign. Within one oxidation state, the 2708 changes were off by 67% of their measured mean size, and 92% of the 1736 of a power of ten or more had the right sign. The check of ωB97M-V, whose marks were 2 powers of ten, 50% and 85%, was missed. For the 270 with a ligand that we class, like this one, as binding by one donor, the mean error was +0.3, with a standard deviation of 1.9. For the 8 with this case's charges, the mean error was +0.3, with a standard deviation of 1.5. For the 5 with this ion, the mean error was −1.1, with a standard deviation of 1.3. Too few have this ligand to give an error for those.", "scatter": "Independent searches of one solute's outer waters scatter by about 6 kJ/mol, which here is a standard deviation of about 1.4 in the value.", "log₁₀ K of binding": {"ωB97M-V": 5.3, "PBE0-D3(BJ)": 6.3, "r²SCAN-D4": 6.5, "CCSD(T)": 6.9}, "agreement": "The 4 methods agree in sign, and span 1.6, or 30% of ωB97M-V's value. They share the structures and the model of the water, whose errors aren't in that spread."}, {"model": "with no outer waters", "equation": "[Cu(H₂O)₄]⁺ + NH₂OH ⇌ [Cu(NH₂OH)(H₂O)₃]⁺ + H₂O", "known_error": "Against 553 binding constants that were measured, or follow from measured constants, ωB97M-V's values with no outer waters were 9.3 powers of ten off on average (185% of their mean size), with a mean error of +9.3. The other methods' average misses were: PBE0-D3(BJ) 10.0, r²SCAN-D4 10.1, LC-ωPBE-D3(BJ) 10.4, CCSD(T) 9.1 (on 188). Between like-charged cases that differ only in the ion or the ligand, the 2741 changes were off by 121% of their measured mean size, and 93% of the 1754 of a power of ten or more had the right sign. Within one oxidation state, the 2708 changes were off by 120% of their measured mean size, and 93% of the 1736 of a power of ten or more had the right sign. The check of ωB97M-V, whose marks were 2 powers of ten, 50% and 85%, was missed. For the 270 with a ligand that we class, like this one, as binding by one donor, the mean error was +6.9, with a standard deviation of 5.1. For the 8 with this case's charges, the mean error was +3.2, with a standard deviation of 1.3. For the 5 with this ion, the mean error was +1.9, with a standard deviation of 2.8. Too few have this ligand to give an error for those.", "log₁₀ K of binding": {"ωB97M-V": 4.6, "PBE0-D3(BJ)": 5.7, "r²SCAN-D4": 7.0, "LC-ωPBE-D3(BJ)": 5.7, "CCSD(T)": 6.2}, "agreement": "The 5 methods agree in sign, and span 2.4, or 52% of ωB97M-V's value. They share the structures and the model of the water, whose errors aren't in that spread.", "in_another_continuum": {"ωB97M-V in C-PCM": 4.2}}], "free_energy's_parts_kJ_per_mol": {"ωB97M-V energy in a vacuum": -45.8, "ωB97M-V SMD solvation": -2.3, "B3LYP-D4 nuclear motion, with spin and symmetry": 21.9, "total with no outer waters": -26.1, "ωB97M-V change to the model with outer waters": -4.0, "total with 12 outer waters": -30.2}, "species": [{"species": "[Cu(H₂O)₄]⁺", "spin": "singlet", "coordination_number": 4, "shape": "tetrahedral", "bonds_to_the_centre": [{"donor": "H₂O", "B3LYP-D4_lengths_Å": [2.13, 2.135, 2.158, 2.171], "ωB97M-V_bond_orders": [0.12, 0.11, 0.1, 0.1]}], "ωB97M-V_charges_e": {"Cu": 0.76, "H₂O, on average": 0.06}, "most_positive_proton": {"on": "O", "ωB97M-V_charge_e": 0.43, "B3LYP-D4_bond_length_Å": 0.97}, "ωB97M-V_levels_eV": {"highest filled": -8.526, "lowest empty": 0.333}, "ωB97M-V_dipole_D": 4.19, "ωB97M-V_SMD_solvation_energy_kJ_per_mol": -285.2, "CCSD_T1_diagnostic": 0.0129, "B3LYP-D4_zero_point_energy_kJ_per_mol": 247.7, "B3LYP-D4_symmetric_stretch_of_the_bonds_to_the_centre_cm⁻¹": 277, "symmetry_number": 12, "searched": {"relaxations by the learned potential": 264, "constitutions ranked by DFT": 9, "forms that DFT began to relax": 6}, "other_forms": [{"form": "[Cu(H₂O)₃]⁺", "spin": "singlet", "shape": "T-shaped", "donors": {"H₂O": 3}, "free_energy_above_it_with_no_outer_waters_kJ_per_mol": {"ωB97M-V": -3.2, "PBE0-D3(BJ)": -3.8, "r²SCAN-D4": -4.4, "LC-ωPBE-D3(BJ)": -6.5}}, {"form": "[Cu(H₂O)₂]⁺", "spin": "singlet", "shape": "linear", "donors": {"H₂O": 2}, "free_energy_above_it_with_no_outer_waters_kJ_per_mol": {"ωB97M-V": -0.9, "PBE0-D3(BJ)": -2.3, "r²SCAN-D4": 0.8, "LC-ωPBE-D3(BJ)": -6.2}}], "forms_compared_with_outer_waters": {"about": "Each is from its own search, and as DFT left it. Their free energies are by ωB97M-V and the learned potential's vibrations, and are unsure by about 10 kJ/mol. ", "forms": [{"form": "[Cu(H₂O)₄]⁺", "spin": "singlet", "shape": "tetrahedral", "donors": {"H₂O": 4}, "free_energy_kJ_per_mol": 0}, {"form": "[Cu(H₂O)₃]⁺", "spin": "singlet", "shape": "trigonal planar", "donors": {"H₂O": 3}, "free_energy_kJ_per_mol": 6}]}, "its_clusters_with_outer_waters": [{"hydrogen_bonds_given_to_the_outer_waters": 8, "hydrogen_bonds_taken_from_them": 4, "ωB97M-V_charge_on_them_e": 0.31, "B3LYP-D4_bonds_to_the_centre_Å": {"H₂O": [2.062, 2.175, 2.176, 2.201]}, "ωB97M-V_chemical_potential_less_that_with_no_outer_waters_kJ_per_mol": -1.8}, {"hydrogen_bonds_given_to_the_outer_waters": 8, "hydrogen_bonds_taken_from_them": 4, "ωB97M-V_charge_on_them_e": 0.32, "B3LYP-D4_bonds_to_the_centre_Å": {"H₂O": [2.064, 2.183, 2.183, 2.208]}, "ωB97M-V_chemical_potential_less_that_with_no_outer_waters_kJ_per_mol": -3.8}]}, {"species": "NH₂OH", "spin": "singlet", "the_ligands'_movable_protons_are_on": {"O on N": 1}, "most_positive_proton": {"on": "O", "ωB97M-V_charge_e": 0.421, "B3LYP-D4_bond_length_Å": 0.969}, "ωB97M-V_most_negative_donor's_charge_e": -0.55, "ωB97M-V_levels_eV": {"highest filled": -10.035, "lowest empty": 1.509}, "ωB97M-V_dipole_D": 0.78, "ωB97M-V_SMD_solvation_energy_kJ_per_mol": -21.9, "CCSD_T1_diagnostic": 0.0104, "B3LYP-D4_zero_point_energy_kJ_per_mol": 104.1, "symmetry_number": 1, "searched": {"relaxations by the learned potential": 132, "constitutions ranked by DFT": 2, "forms that DFT began to relax": 3}, "its_clusters_with_outer_waters": [{"hydrogen_bonds_given_to_the_outer_waters": 2, "hydrogen_bonds_taken_from_them": 2, "ωB97M-V_charge_on_them_e": -0.06, "ωB97M-V_chemical_potential_less_that_with_no_outer_waters_kJ_per_mol": 6.5}, {"hydrogen_bonds_given_to_the_outer_waters": 2, "hydrogen_bonds_taken_from_them": 2, "ωB97M-V_charge_on_them_e": -0.05, "ωB97M-V_chemical_potential_less_that_with_no_outer_waters_kJ_per_mol": 9.8}, {"hydrogen_bonds_given_to_the_outer_waters": 1, "hydrogen_bonds_taken_from_them": 2, "ωB97M-V_charge_on_them_e": -0.06, "ωB97M-V_chemical_potential_less_that_with_no_outer_waters_kJ_per_mol": 15.2}]}, {"species": "[Cu(NH₂OH)(H₂O)₃]⁺", "spin": "singlet", "coordination_number": 4, "shape": "irregular, and nearest to seesaw", "opposite_each_other": ["H₂O and amine N of NH₂OH"], "bonds_to_the_centre": [{"donor": "amine N of NH₂OH", "B3LYP-D4_lengths_Å": [1.977], "ωB97M-V_bond_orders": [0.25]}, {"donor": "H₂O", "B3LYP-D4_lengths_Å": [2.006, 2.3, 2.553], "ωB97M-V_bond_orders": [0.16, 0.06, 0.04]}], "ωB97M-V_charges_e": {"Cu": 0.72, "NH₂OH": 0.06, "H₂O, on average": 0.07}, "the_ligands'_movable_protons_are_on": {"O on N": 1}, "most_positive_proton": {"on": "O", "ωB97M-V_charge_e": 0.438, "B3LYP-D4_bond_length_Å": 0.971}, "ωB97M-V_levels_eV": {"highest filled": -8.624, "lowest empty": 0.515}, "ωB97M-V_dipole_D": 4.21, "ωB97M-V_SMD_solvation_energy_kJ_per_mol": -278.6, "CCSD_T1_diagnostic": 0.015, "B3LYP-D4_zero_point_energy_kJ_per_mol": 300.0, "symmetry_number": 1, "searched": {"relaxations by the learned potential": 528, "constitutions ranked by DFT": 40, "forms that DFT began to relax": 10}, "other_forms": [{"form": "[Cu(NH₂OH)(H₂O)₂]⁺", "spin": "singlet", "shape": "T-shaped", "donors": {"amine N of NH₂OH": 1, "H₂O": 2}, "the_ligands'_movable_protons_are_on": {"O on N": 1}, "free_energy_above_it_with_no_outer_waters_kJ_per_mol": {"ωB97M-V": -5.0, "PBE0-D3(BJ)": -6.3, "r²SCAN-D4": -2.3, "LC-ωPBE-D3(BJ)": -7.4}}, {"form": "[Cu(NH₂OH)(H₂O)]⁺", "spin": "singlet", "shape": "linear", "donors": {"amine N of NH₂OH": 1, "H₂O": 1}, "the_ligands'_movable_protons_are_on": {"O on N": 1}, "free_energy_above_it_with_no_outer_waters_kJ_per_mol": {"ωB97M-V": -4.3, "PBE0-D3(BJ)": -4.9, "r²SCAN-D4": 3.8, "LC-ωPBE-D3(BJ)": -8.6}}], "B3LYP-D4_harmonic_wavenumbers_cm⁻¹": "34 46 63 68 70 85 94 103 181 197 209 222 267 277 292 346 378 406 449 560 583 721 976 1216 1317 1500 1571 1575 1583 1612 3400 3451 3513 3754 3762 3764 3824 3841 3844", "B3LYP-D4_atoms_Å": "Cu 0.000 0.000 0.000; N 1.684 -0.520 -0.896; O 1.797 -0.079 -2.250; H 2.492 -0.120 -0.407; H 1.838 -1.534 -0.912; O 0.115 2.241 0.503; O -0.775 0.759 -2.311; O -1.682 -0.195 1.076; H 0.901 0.282 -2.457; H 0.069 2.416 1.457; H 0.957 2.635 0.224; H -1.406 0.267 -2.860; H -0.994 1.695 -2.445; H -2.197 -1.002 0.918; H -2.310 0.538 0.965", "forms_compared_with_outer_waters": {"about": "Each is from its own search, and as DFT left it. Their free energies are by ωB97M-V and the learned potential's vibrations, and are unsure by about 10 kJ/mol. ", "forms": [{"form": "[Cu(NH₂OH)(H₂O)₃]⁺", "spin": "singlet", "shape": "tetrahedral", "donors": {"amine N of NH₂OH": 1, "H₂O": 3}, "the_ligands'_movable_protons_are_on": {"O on N": 1}, "free_energy_kJ_per_mol": 0}, {"form": "[Cu(NH₂OH)(H₂O)₂]⁺", "spin": "singlet", "shape": "T-shaped", "donors": {"amine N of NH₂OH": 1, "H₂O": 2}, "the_ligands'_movable_protons_are_on": {"O on N": 1}, "free_energy_kJ_per_mol": 9}]}, "its_clusters_with_outer_waters": [{"hydrogen_bonds_given_to_the_outer_waters": 7, "hydrogen_bonds_taken_from_them": 3, "ωB97M-V_charge_on_them_e": 0.29, "B3LYP-D4_bonds_to_the_centre_Å": {"amine N of NH₂OH": [2.01], "H₂O": [2.1, 2.132, 2.5]}, "ωB97M-V_chemical_potential_less_that_with_no_outer_waters_kJ_per_mol": -5.4}], "the_first_cluster's_B3LYP-D4_atoms_Å": "Cu 0.000 0.000 0.000; N 1.454 -0.970 -0.992; O 1.309 -0.889 -2.415; H 2.377 -0.570 -0.781; H 1.512 -1.970 -0.774; O 0.041 1.865 0.965; O -0.985 0.380 -2.266; O -1.739 -0.778 0.956; H 0.419 -0.456 -2.529; H 0.036 1.771 1.954; H 0.892 2.328 0.723; H -1.905 0.032 -2.239; H -1.058 1.348 -2.433; H -2.013 -1.590 0.459; H -2.483 -0.140 0.825; O 2.304 3.040 0.161; H 2.055 3.312 -0.753; H 2.938 2.300 0.020; O 3.897 0.866 -0.547; H 3.743 1.025 -1.513; H 4.859 0.839 -0.433; O 3.021 1.254 -3.105; H 2.395 0.505 -3.004; H 2.476 2.060 -2.954; O -0.001 1.507 3.644; H -0.631 2.096 4.086; H -0.398 0.601 3.714; O -3.716 1.001 0.310; H -3.236 1.868 0.221; H -4.492 1.169 0.865; O -2.527 -2.783 -0.707; H -3.208 -3.391 -0.382; H -3.012 -2.114 -1.244; O -1.000 -1.028 3.565; H -1.338 -1.003 2.635; H -1.776 -1.212 4.115; O -2.129 3.154 0.000; H -1.323 2.756 0.420; H -2.304 4.002 0.472; O 1.540 3.542 -2.464; H 0.555 3.456 -2.523; H 1.761 4.376 -2.905; O -1.145 3.110 -2.496; H -1.723 3.524 -3.154; H -1.577 3.252 -1.611; O -3.560 -0.549 -1.930; H -4.256 -0.426 -2.593; H -3.787 0.043 -1.171; O -2.675 5.547 1.262; H -1.918 6.155 1.249; H -2.882 5.441 2.204"}], "run_times": ["a search by a learned potential (OrbMol-v2, with a cheap continuum), with single points by B3LYP-D4 in C-PCM water in PySCF, 4 runs (3 to 16 atoms): 18 to 144 s each on 8 vCPUs (AMD EPYC).", "relaxation of the likeliest forms by B3LYP-D4 in C-PCM water, in PySCF, 3 runs (3 to 13 atoms): 17 to 305 s each on 4 vCPUs (AMD EPYC).", "a search by a learned potential (OrbMol-v2, with a cheap continuum), with single points and forces by B3LYP-D4 in C-PCM water in PySCF, 3 runs (13 to 15 atoms): 83 to 246 s each on 8 vCPUs (AMD EPYC, Intel Xeon).", "vibrations by B3LYP-D4 in C-PCM water, in PySCF, 7 runs (3 to 13 atoms): 5 to 208 s each on 4 vCPUs (AMD EPYC, Intel Xeon).", "def2-TZVPD single points in PySCF, in four functionals in SMD water, and in ωB97M-V also in C-PCM and a vacuum, 10 runs (3 to 15 atoms): 11 to 311 s each on 4 vCPUs (AMD EPYC).", "a search of outer waters by a learned potential (OrbMol-v2, with a cheap continuum), 9 runs (41 to 51 atoms): 557 to 729 s each on 32 vCPUs (AMD EPYC).", "relaxation with outer waters by B3LYP-D4 in C-PCM water, in PySCF, 9 runs (41 to 51 atoms): 387 to 637 s each on 16 vCPUs (AMD EPYC, Intel Xeon).", "def2-TZVPD single points in PySCF, in three functionals in SMD water, 6 runs (46 to 51 atoms): 637 to 1,025 s each on 16 vCPUs (AMD EPYC).", "vibrations with outer waters by B3LYP-D4 in C-PCM water, in PySCF, 9 runs (41 to 51 atoms): 809 to 1,935 s each on 32 vCPUs (AMD EPYC, Intel Xeon).", "def2-TZVPD single points in PySCF, in three functionals in SMD water, 3 runs (41 atoms): 702 to 901 s each on 8 vCPUs (AMD EPYC, Intel Xeon).", "relaxation of the likeliest forms by B3LYP-D4 in C-PCM water, in PySCF, 2 runs (15 atoms): 116 to 405 s each on 8 vCPUs (AMD EPYC).", "vibrations by B3LYP-D4 in C-PCM water, in PySCF (15 atoms): 144 s on 16 vCPUs (AMD EPYC)."]}